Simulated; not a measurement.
{"formula": "MgMnCu4In2", "space_group": "P4/mmm", "property": "plasma frequency and Fermi velocity", "method": {"name": "r²SCAN", "program": "The DFT code and BoltzTraP2 26.3.1", "known_error": "In our tests on 28 metals, its plasma frequencies missed the measured ones by 13% in the median and were mostly too high, most of all in the magnets Fe and FeSn, at 1.7 and 2.6 times the measured."}, "notes": ["BoltzTraP2 interpolated the bands from 168 irreducible k-points. The sums over the Fermi surface are at 300 K, without spin–orbit coupling. The plasma frequency is Drude's, unscreened. All electrons are taken to have one mean free path λ, which isn't calculated. Correlations that make electrons heavier are left out.", "These are the figures of the magnetic order that is given, and can change much with that order.", "The remaining notes are on the crystal's structure and ground state.", "r²SCAN can give a metal moments that are too large, or that the real one lacks, and can choose the wrong order."], "values": {"plasma_frequency_eV": 6.37, "rms_fermi_velocity_1e5_m_per_s": 9.71, "resistivity_times_mean_free_path_1e-16_ohm_m2": 12.8, "lowest_plasma_frequency_eV": 5.84, "highest_plasma_frequency_eV": 6.63, "resistivity_times_mean_free_path_along_best_axis_1e-16_ohm_m2": 11.9, "resistivity_times_mean_free_path_along_worst_axis_1e-16_ohm_m2": 14.9, "spin_polarisation_of_current_percent": 48}, "structure": {"cell": {"a": 4.434, "c": 6.181}, "sites": [["Mg", "1a", 0, 0, 0], ["Mn", "1d", 0.5, 0.5, 0.5], ["Cu", "4i", 0, 0.5, 0.2601], ["In", "1b", 0, 0, 0.5], ["In", "1c", 0.5, 0.5, 0]], "relaxed_in": "r²SCAN", "starting_structure": "a calculated one from the Open Quantum Materials Database"}, "ground_state": {"method": "r²SCAN", "program": "dft", "energy_above_hull_meV_per_atom": 46, "magnetic_order": "ferromagnetic"}, "notes_on_the_results": {"notes": ["The plasma frequency is 6.63 eV in the ab plane and 5.84 along c, with a root mean square of 6.37.", "The resistivity times λ is 11.9 × 10⁻¹⁶ Ω m² in the ab plane and 14.9 along c, with a harmonic mean of 12.8.", "The mean plasma frequency is 5.49 eV for the majority spin and 3.24 eV for the minority spin, which add in squares. In these sums the two spins have 0.12 and 0.13 states per eV and atom, with root-mean-square velocities of 12.3 and 6.74 × 10⁵ m/s. With one relaxation time, the current's spin polarisation is 48%, in favour of the majority spin."]}, "run_times": {"this_property": ["r²SCAN single point with band energies, 3 runs (8 atoms, 768 k-points, spin-polarised): from 12 s (bands at 168 k-points) to 34 s (bands at 320 k-points) on 16 vCPUs (Intel Xeon), summing to 65 s.", "BoltzTraP2, band interpolation and Boltzmann transport, 2 runs (8 atoms, 10 bands): 17 s (168 irreducible k-points) and 18 s (72 irreducible k-points) on 4 vCPUs (AMD EPYC).", "Together these used 20 vCPU-minutes."]}}